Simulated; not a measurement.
{"series": "on hydroxylated α-Al₂O₃(0001), with 15.3 bridging OH per nm²: a precursor of Al binds at O–H and loses Me as CH₄", "what_changes": "the rest of the precursor", "about": "These values are gathered from the members' own records, and the series may have further members that aren't given here. A pair of members is compared in the methods that have both. The methods disagree on it if two put it in opposite orders, each by more than any stated margin, and it's otherwise too close to tell if one is within that margin. Signs are counted likewise. A percentage is null where the mean size is within the margin. Agreement between methods doesn't show that they're right.", "quantities": [{"quantity": "the barrier from the lowest earlier minimum on the surface to the saddle, in eV", "methods_and_checks": ["Plane-wave PAW DFT on slabs in VASP 6.6.1, with no zero-point terms. A learned potential proposed the structures, r²SCAN+rVV10 converged them, and any other method is a single point on those. This sort of step missed our check against measurements. Against 4 measured apparent activation energies, of silanes with silica's OH and of water with Al–CH₃, with zero-point terms added, r²SCAN+rVV10 was off by 0.27 eV on average (31% of their mean size), and too low in 2. On the same structures the error was 0.26 eV (30%) in HSE06-D3(BJ), 0.28 eV (33%) in rev-vdW-DF2, 0.48 eV (56%) in RPBE. Of 5 differences over 0.3 eV between those cases, r²SCAN+rVV10 had the right sign in 3, and was off by 0.45 eV (55%) on average. One reference was measured in supercritical CO₂, and one is our slope through two measured rates. No barrier of a metal precursor, or on a nitride, was checked. As a rough test of energies, one molecule's ligand exchanges in r²SCAN+rVV10 released this share of a whole cycle's measured heat, which includes the film's condensation: 72% for Al₂O₃. These checks, and any counts of repeated searches, are from calculations in our DFT code, another code. On our DFT code's structures for 81 cases, VASP's barriers and energies differed from that code's by a mean 0.016 eV in r²SCAN+rVV10 (1.4% of their mean size), by 0.009 eV or less in HSE06-D3(BJ) and RPBE (under 1%), and by 0.031 eV in rev-vdW-DF2 (3%). In the 38 quickest of 64 cases that were repeated whole, r²SCAN+rVV10's values differed by a median 0.013 eV (1%). But three of those searches ended with another path or site, and had values up to fourfold, or 1.5 eV, apart. RPBE has no dispersion term, so can put a state that dispersion binds, as it does a large adsorbed molecule, far too high. The methods' agreement is therefore also counted without it."], "members": [{"member": "AlMeCl₂ monomer", "r²SCAN+rVV10": 0.78, "HSE06-D3(BJ)": 0.84, "rev-vdW-DF2": 0.79, "RPBE": 0.83}, {"member": "Al₂Me₆", "note": "Its own record lists a doubt.", "r²SCAN+rVV10": 0.81, "HSE06-D3(BJ)": 0.86, "rev-vdW-DF2": 0.8, "RPBE": 1.01}], "agreement": {"margin": 0.03, "all methods but RPBE": {"on_each_member's_sign": {"agree": 2, "disagree": 0}, "on_each_pair's_order": {"agree": 0, "disagree": 0, "too_close_to_tell": 1}}, "all methods": {"on_each_member's_sign": {"agree": 2, "disagree": 0}, "on_each_pair's_order": {"agree": 0, "disagree": 0, "too_close_to_tell": 1}}, "HSE06-D3(BJ) against r²SCAN+rVV10": {"on_each_member's_sign": {"agree": 2, "disagree": 0}, "on_each_pair's_order": {"agree": 0, "disagree": 0, "too_close_to_tell": 1}, "mean_difference": 0.055, "mean_absolute_difference_as_percent_of_the_mean_size": 6.9, "mean_absolute_difference_in_changes_between_members_as_percent_of_their_mean_size": 33.3}, "rev-vdW-DF2 against r²SCAN+rVV10": {"on_each_member's_sign": {"agree": 2, "disagree": 0}, "on_each_pair's_order": {"agree": 0, "disagree": 0, "too_close_to_tell": 1}, "mean_difference": 0.0, "mean_absolute_difference_as_percent_of_the_mean_size": 1.3, "mean_absolute_difference_in_changes_between_members_as_percent_of_their_mean_size": 66.7}, "RPBE against r²SCAN+rVV10": {"on_each_member's_sign": {"agree": 2, "disagree": 0}, "on_each_pair's_order": {"agree": 0, "disagree": 0, "too_close_to_tell": 1}, "mean_difference": 0.125, "mean_absolute_difference_as_percent_of_the_mean_size": 15.7, "mean_absolute_difference_in_changes_between_members_as_percent_of_their_mean_size": 500.0}}}, {"quantity": "the largest rise on the whole way from the reactants to the products, any desorption included, in eV", "methods_and_checks": ["Plane-wave PAW DFT on slabs in VASP 6.6.1, with no zero-point terms. A learned potential proposed the structures, r²SCAN+rVV10 converged them, and any other method is a single point on those. This sort of step missed our check against measurements. Against 4 measured apparent activation energies, of silanes with silica's OH and of water with Al–CH₃, with zero-point terms added, r²SCAN+rVV10 was off by 0.27 eV on average (31% of their mean size), and too low in 2. On the same structures the error was 0.26 eV (30%) in HSE06-D3(BJ), 0.28 eV (33%) in rev-vdW-DF2, 0.48 eV (56%) in RPBE. Of 5 differences over 0.3 eV between those cases, r²SCAN+rVV10 had the right sign in 3, and was off by 0.45 eV (55%) on average. One reference was measured in supercritical CO₂, and one is our slope through two measured rates. No barrier of a metal precursor, or on a nitride, was checked. As a rough test of energies, one molecule's ligand exchanges in r²SCAN+rVV10 released this share of a whole cycle's measured heat, which includes the film's condensation: 72% for Al₂O₃. These checks, and any counts of repeated searches, are from calculations in our DFT code, another code. On our DFT code's structures for 81 cases, VASP's barriers and energies differed from that code's by a mean 0.016 eV in r²SCAN+rVV10 (1.4% of their mean size), by 0.009 eV or less in HSE06-D3(BJ) and RPBE (under 1%), and by 0.031 eV in rev-vdW-DF2 (3%). In the 38 quickest of 64 cases that were repeated whole, r²SCAN+rVV10's values differed by a median 0.013 eV (1%). But three of those searches ended with another path or site, and had values up to fourfold, or 1.5 eV, apart. RPBE has no dispersion term, so can put a state that dispersion binds, as it does a large adsorbed molecule, far too high. The methods' agreement is therefore also counted without it."], "members": [{"member": "AlMeCl₂ monomer", "r²SCAN+rVV10": 0.78, "HSE06-D3(BJ)": 0.84, "rev-vdW-DF2": 0.79, "RPBE": 0.83}, {"member": "Al₂Me₆", "note": "Its own record lists a doubt.", "r²SCAN+rVV10": 0.81, "HSE06-D3(BJ)": 0.86, "rev-vdW-DF2": 0.8, "RPBE": 1.2}], "agreement": {"margin": 0.03, "all methods but RPBE": {"on_each_member's_sign": {"agree": 2, "disagree": 0}, "on_each_pair's_order": {"agree": 0, "disagree": 0, "too_close_to_tell": 1}}, "all methods": {"on_each_member's_sign": {"agree": 2, "disagree": 0}, "on_each_pair's_order": {"agree": 0, "disagree": 0, "too_close_to_tell": 1}}, "HSE06-D3(BJ) against r²SCAN+rVV10": {"on_each_member's_sign": {"agree": 2, "disagree": 0}, "on_each_pair's_order": {"agree": 0, "disagree": 0, "too_close_to_tell": 1}, "mean_difference": 0.055, "mean_absolute_difference_as_percent_of_the_mean_size": 6.9, "mean_absolute_difference_in_changes_between_members_as_percent_of_their_mean_size": 33.3}, "rev-vdW-DF2 against r²SCAN+rVV10": {"on_each_member's_sign": {"agree": 2, "disagree": 0}, "on_each_pair's_order": {"agree": 0, "disagree": 0, "too_close_to_tell": 1}, "mean_difference": 0.0, "mean_absolute_difference_as_percent_of_the_mean_size": 1.3, "mean_absolute_difference_in_changes_between_members_as_percent_of_their_mean_size": 66.7}, "RPBE against r²SCAN+rVV10": {"on_each_member's_sign": {"agree": 2, "disagree": 0}, "on_each_pair's_order": {"agree": 0, "disagree": 0, "too_close_to_tell": 1}, "mean_difference": 0.22, "mean_absolute_difference_as_percent_of_the_mean_size": 27.7, "mean_absolute_difference_in_changes_between_members_as_percent_of_their_mean_size": 1133.3}}}, {"quantity": "the saddle's energy from the gas, in eV", "methods_and_checks": ["Plane-wave PAW DFT on slabs in VASP 6.6.1, with no zero-point terms. A learned potential proposed the structures, r²SCAN+rVV10 converged them, and any other method is a single point on those. This sort of step missed our check against measurements. Against 4 measured apparent activation energies, of silanes with silica's OH and of water with Al–CH₃, with zero-point terms added, r²SCAN+rVV10 was off by 0.27 eV on average (31% of their mean size), and too low in 2. On the same structures the error was 0.26 eV (30%) in HSE06-D3(BJ), 0.28 eV (33%) in rev-vdW-DF2, 0.48 eV (56%) in RPBE. Of 5 differences over 0.3 eV between those cases, r²SCAN+rVV10 had the right sign in 3, and was off by 0.45 eV (55%) on average. One reference was measured in supercritical CO₂, and one is our slope through two measured rates. No barrier of a metal precursor, or on a nitride, was checked. As a rough test of energies, one molecule's ligand exchanges in r²SCAN+rVV10 released this share of a whole cycle's measured heat, which includes the film's condensation: 72% for Al₂O₃. These checks, and any counts of repeated searches, are from calculations in our DFT code, another code. On our DFT code's structures for 81 cases, VASP's barriers and energies differed from that code's by a mean 0.016 eV in r²SCAN+rVV10 (1.4% of their mean size), by 0.009 eV or less in HSE06-D3(BJ) and RPBE (under 1%), and by 0.031 eV in rev-vdW-DF2 (3%). In the 38 quickest of 64 cases that were repeated whole, r²SCAN+rVV10's values differed by a median 0.013 eV (1%). But three of those searches ended with another path or site, and had values up to fourfold, or 1.5 eV, apart. RPBE has no dispersion term, so can put a state that dispersion binds, as it does a large adsorbed molecule, far too high. The methods' agreement is therefore also counted without it."], "members": [{"member": "AlMeCl₂ monomer", "r²SCAN+rVV10": -1.7, "HSE06-D3(BJ)": -1.74, "rev-vdW-DF2": -1.47, "RPBE": -0.01}, {"member": "Al₂Me₆", "note": "Its own record lists a doubt.", "r²SCAN+rVV10": -0.27, "HSE06-D3(BJ)": -0.39, "rev-vdW-DF2": -0.2, "RPBE": 1.2}], "agreement": {"margin": 0.03, "all methods but RPBE": {"on_each_member's_sign": {"agree": 2, "disagree": 0}, "on_each_pair's_order": {"agree": 1, "disagree": 0}}, "all methods": {"on_each_member's_sign": {"agree": 0, "disagree": 1, "too_close_to_tell": 1}, "on_each_pair's_order": {"agree": 1, "disagree": 0}}, "HSE06-D3(BJ) against r²SCAN+rVV10": {"on_each_member's_sign": {"agree": 2, "disagree": 0}, "on_each_pair's_order": {"agree": 1, "disagree": 0}, "mean_difference": -0.08, "mean_absolute_difference_as_percent_of_the_mean_size": 8.1, "mean_absolute_difference_in_changes_between_members_as_percent_of_their_mean_size": 5.6}, "rev-vdW-DF2 against r²SCAN+rVV10": {"on_each_member's_sign": {"agree": 2, "disagree": 0}, "on_each_pair's_order": {"agree": 1, "disagree": 0}, "mean_difference": 0.15, "mean_absolute_difference_as_percent_of_the_mean_size": 15.2, "mean_absolute_difference_in_changes_between_members_as_percent_of_their_mean_size": 11.2}, "RPBE against r²SCAN+rVV10": {"on_each_member's_sign": {"agree": 0, "disagree": 1, "too_close_to_tell": 1}, "on_each_pair's_order": {"agree": 1, "disagree": 0}, "mean_difference": 1.58, "mean_absolute_difference_as_percent_of_the_mean_size": 160.4, "mean_absolute_difference_in_changes_between_members_as_percent_of_their_mean_size": 15.4}}}, {"quantity": "the adsorption energy, in eV", "methods_and_checks": ["Plane-wave PAW DFT on slabs in VASP 6.6.1, with no zero-point terms. A learned potential proposed the structures, r²SCAN+rVV10 converged them, and any other method is a single point on those. This sort of step missed our check against measurements. Against 4 measured apparent activation energies, of silanes with silica's OH and of water with Al–CH₃, with zero-point terms added, r²SCAN+rVV10 was off by 0.27 eV on average (31% of their mean size), and too low in 2. On the same structures the error was 0.26 eV (30%) in HSE06-D3(BJ), 0.28 eV (33%) in rev-vdW-DF2, 0.48 eV (56%) in RPBE. Of 5 differences over 0.3 eV between those cases, r²SCAN+rVV10 had the right sign in 3, and was off by 0.45 eV (55%) on average. One reference was measured in supercritical CO₂, and one is our slope through two measured rates. No barrier of a metal precursor, or on a nitride, was checked. As a rough test of energies, one molecule's ligand exchanges in r²SCAN+rVV10 released this share of a whole cycle's measured heat, which includes the film's condensation: 72% for Al₂O₃. These checks, and any counts of repeated searches, are from calculations in our DFT code, another code. On our DFT code's structures for 81 cases, VASP's barriers and energies differed from that code's by a mean 0.016 eV in r²SCAN+rVV10 (1.4% of their mean size), by 0.009 eV or less in HSE06-D3(BJ) and RPBE (under 1%), and by 0.031 eV in rev-vdW-DF2 (3%). In the 38 quickest of 64 cases that were repeated whole, r²SCAN+rVV10's values differed by a median 0.013 eV (1%). But three of those searches ended with another path or site, and had values up to fourfold, or 1.5 eV, apart. RPBE has no dispersion term, so can put a state that dispersion binds, as it does a large adsorbed molecule, far too high. The methods' agreement is therefore also counted without it."], "members": [{"member": "AlMeCl₂ monomer", "r²SCAN+rVV10": -2.48, "HSE06-D3(BJ)": -2.58, "rev-vdW-DF2": -2.25, "RPBE": -0.85}, {"member": "Al₂Me₆", "note": "Its own record lists a doubt. Its adsorbed state lies past the path's highest saddle, and isn't the one in which the gas first binds.", "r²SCAN+rVV10": -1.31, "HSE06-D3(BJ)": -1.5, "rev-vdW-DF2": -1.21, "RPBE": 0.18}], "agreement": {"margin": 0.03, "all methods but RPBE": {"on_each_member's_sign": {"agree": 2, "disagree": 0}, "on_each_pair's_order": {"agree": 1, "disagree": 0}}, "all methods": {"on_each_member's_sign": {"agree": 1, "disagree": 1}, "on_each_pair's_order": {"agree": 1, "disagree": 0}}, "HSE06-D3(BJ) against r²SCAN+rVV10": {"on_each_member's_sign": {"agree": 2, "disagree": 0}, "on_each_pair's_order": {"agree": 1, "disagree": 0}, "mean_difference": -0.145, "mean_absolute_difference_as_percent_of_the_mean_size": 7.7, "mean_absolute_difference_in_changes_between_members_as_percent_of_their_mean_size": 7.7}, "rev-vdW-DF2 against r²SCAN+rVV10": {"on_each_member's_sign": {"agree": 2, "disagree": 0}, "on_each_pair's_order": {"agree": 1, "disagree": 0}, "mean_difference": 0.165, "mean_absolute_difference_as_percent_of_the_mean_size": 8.7, "mean_absolute_difference_in_changes_between_members_as_percent_of_their_mean_size": 11.1}, "RPBE against r²SCAN+rVV10": {"on_each_member's_sign": {"agree": 1, "disagree": 1}, "on_each_pair's_order": {"agree": 1, "disagree": 0}, "mean_difference": 1.56, "mean_absolute_difference_as_percent_of_the_mean_size": 82.3, "mean_absolute_difference_in_changes_between_members_as_percent_of_their_mean_size": 12.0}}}, {"quantity": "the reaction energy, in eV", "methods_and_checks": ["Plane-wave PAW DFT on slabs in VASP 6.6.1, with no zero-point terms. A learned potential proposed the structures, r²SCAN+rVV10 converged them, and any other method is a single point on those. This sort of step missed our check against measurements. Against 4 measured apparent activation energies, of silanes with silica's OH and of water with Al–CH₃, with zero-point terms added, r²SCAN+rVV10 was off by 0.27 eV on average (31% of their mean size), and too low in 2. On the same structures the error was 0.26 eV (30%) in HSE06-D3(BJ), 0.28 eV (33%) in rev-vdW-DF2, 0.48 eV (56%) in RPBE. Of 5 differences over 0.3 eV between those cases, r²SCAN+rVV10 had the right sign in 3, and was off by 0.45 eV (55%) on average. One reference was measured in supercritical CO₂, and one is our slope through two measured rates. No barrier of a metal precursor, or on a nitride, was checked. As a rough test of energies, one molecule's ligand exchanges in r²SCAN+rVV10 released this share of a whole cycle's measured heat, which includes the film's condensation: 72% for Al₂O₃. These checks, and any counts of repeated searches, are from calculations in our DFT code, another code. On our DFT code's structures for 81 cases, VASP's barriers and energies differed from that code's by a mean 0.016 eV in r²SCAN+rVV10 (1.4% of their mean size), by 0.009 eV or less in HSE06-D3(BJ) and RPBE (under 1%), and by 0.031 eV in rev-vdW-DF2 (3%). In the 38 quickest of 64 cases that were repeated whole, r²SCAN+rVV10's values differed by a median 0.013 eV (1%). But three of those searches ended with another path or site, and had values up to fourfold, or 1.5 eV, apart. RPBE has no dispersion term, so can put a state that dispersion binds, as it does a large adsorbed molecule, far too high. The methods' agreement is therefore also counted without it."], "members": [{"member": "AlMeCl₂ monomer", "r²SCAN+rVV10": -3.44, "HSE06-D3(BJ)": -3.5, "rev-vdW-DF2": -3.23, "RPBE": -2.34}, {"member": "Al₂Me₆", "note": "Its own record lists a doubt. In RPBE another of its products lies lower.", "r²SCAN+rVV10": -2.37, "HSE06-D3(BJ)": -2.51, "rev-vdW-DF2": -2.25, "RPBE": -0.57}], "agreement": {"margin": 0.03, "all methods but RPBE": {"on_each_member's_sign": {"agree": 2, "disagree": 0}, "on_each_pair's_order": {"agree": 1, "disagree": 0}}, "all methods": {"on_each_member's_sign": {"agree": 2, "disagree": 0}, "on_each_pair's_order": {"agree": 1, "disagree": 0}}, "HSE06-D3(BJ) against r²SCAN+rVV10": {"on_each_member's_sign": {"agree": 2, "disagree": 0}, "on_each_pair's_order": {"agree": 1, "disagree": 0}, "mean_difference": -0.1, "mean_absolute_difference_as_percent_of_the_mean_size": 3.4, "mean_absolute_difference_in_changes_between_members_as_percent_of_their_mean_size": 7.5}, "rev-vdW-DF2 against r²SCAN+rVV10": {"on_each_member's_sign": {"agree": 2, "disagree": 0}, "on_each_pair's_order": {"agree": 1, "disagree": 0}, "mean_difference": 0.165, "mean_absolute_difference_as_percent_of_the_mean_size": 5.7, "mean_absolute_difference_in_changes_between_members_as_percent_of_their_mean_size": 8.4}, "RPBE against r²SCAN+rVV10": {"on_each_member's_sign": {"agree": 2, "disagree": 0}, "on_each_pair's_order": {"agree": 1, "disagree": 0}, "mean_difference": 1.45, "mean_absolute_difference_as_percent_of_the_mean_size": 49.9, "mean_absolute_difference_in_changes_between_members_as_percent_of_their_mean_size": 65.4}}}]}